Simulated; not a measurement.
{"what": "One Xe atom of 25 eV hits amorphous SiO₂ with 1.4 free OH per nm², along the normal, as an ion from a plasma would", "aimed_at": "a point 0.1 Å from the highest Si atom", "series": "Other records change one of the energy, the projectile, the angle, the aim and the surface.", "method": "Born–Oppenheimer dynamics on r²SCAN forces from plane-wave PAW DFT in VASP, at a cutoff of 400 eV, with the PAW files O_GW_new, Si_GW, H_GW and Xe_GW, the Γ point, Gaussian smearing of 0.08 eV and no dipole correction. Our script moved the atoms by velocity Verlet, with a varying time step. The slab was relaxed in r²SCAN, to forces of 0.12 eV/Å, and starts at rest, with no thermal or zero-point motion. The Xe arrives as a neutral atom with 25 eV far from the surface, and stands for an ion that has been neutralised on its way in. The atoms at the slab's back are on weak springs, with friction and a mass of at least 16 daltons, so that they take up the shock as a deep solid would. Atoms over 6.8 Å to the side of the first contact have a weaker friction, which takes up what would have spread sideways, unless the projectile has touched them or they're off their sites. Spin-polarised states are tried as atoms come loose. They're also tried every 70 steps while a bond is broken. From 339 fs on, up to 32 more trials come every four steps while a recoil of B, C, N, O, S, Se, Mo or W that has been torn from its bonds has no moment, or has come back with a high spin (when a lower one is tried), and up to 20 of them every ten steps while a bond is broken and there's no spin. A torn recoil counts as loose. If a trial's state is lower, and the atom or group that gains the moment is loose, that gets the difference back as motion, having been pulled back by too high a state. Otherwise the difference is lost. Whatever comes clear of the slab is taken out of the cell, and its energy is corrected for the rest of its way by calculating it and the slab apart. The run ends 60 fs after the last atom had 1 eV or was on its way out, or at a limit of time or steps. It goes on for up to 510 fs after the hardest collision while a halogen, or a projectile heavier than He, is driven in and most of the energy is potential, since it may then rebound. This one reached its limit at 599 fs, and was continued while something was on its way out, for up to half as long again. If a bond has changed, an atom other than H is over 2 Å from its place, or the slab has gained or lost an atom, it's then relaxed with its back held, which is a sudden quench.", "surface": "The slab was cut from a glass that the learned potential PET-MAD-S 1.6 quenched from the melt, and that r²SCAN+rVV10 relaxed to zero stress. Its lower part is held, and the cut bonds there are capped with H or OH. That potential chose which silanols to condense, and annealed the top, and r²SCAN+rVV10 then chose among several forms. This is one patch of 1.5 nm² of one glass, whose sites differ from each other and from other patches'. It has strained small rings, and hollows about 5 Å deep. Its two silanols are a vicinal pair, with no hydrogen bond. One top Si is strongly flattened, and may be unusually reactive. For this impact it was repeated sideways, to 2 times the area. The cell is Si₅₈O₁₁₆H₁₆, over 290 Å², and 10.0 Å thick. Here only 38 atoms count as its back, and the rest are free.", "known_errors": "This is one trajectory, and no yield or mean. The first collision changes smoothly with the aim and the energy, but what leaves and what damage stays can change wholly with a shift of a few tenths of an Å, as a real surface's vibrations would bring. The surface is undamaged, where one under a plasma is soon disordered. The electrons stay in their ground state, so an ion's neutralisation energy and any heating of the electrons are left out. Along the part of its path that lies no more than 1 Å outside the slab, Lindhard and Scharff's formula puts the projectile's loss to them at 0.3 eV (1% of its energy), which is only a rough guide for so slow an atom, and ignores the slab's gap, which should lessen it. The usual cells' sizes and frictions were tested with the learned potential NEP89 and a ZBL repulsion, on 780 impacts of Ar at 25 to 75 eV on 13 surfaces, against cells of about 800 to 1,500 atoms, which for the amorphous ones were wider but no deeper. The projectile's fate was the same in 97%, and the energy that it kept differed by a mean 0.4% of the impact's. Where either cell lost an atom off its top, both lost as many in about 70%. The counts of broken bonds differed by 28% of their mean. This sort of impact hasn't been checked against measurements.", "doubts": ["Some of these results are doubtful; see the notes after them."], "depths": "Depths count down from the host's top, which is the highest atom of its own elements in the slab at rest, outside any loose molecule, and are negative above that. Bonds are judged by distance.", "first_atoms_near_the_line_of_flight_in_r²SCAN": [{"atom": "O", "depth_Å": 0.0, "off_the_line_by_Å": 1.28, "bonded_to": "1 Si and 1 H", "its_shortest_bond_Å": 0.97, "Bader_charge_e": -1.51}, {"atom": "H", "depth_Å": -0.15, "off_the_line_by_Å": 1.96, "bonded_to": "1 O", "its_shortest_bond_Å": 0.97, "Bader_charge_e": 0.72}, {"atom": "Si", "depth_Å": 0.97, "off_the_line_by_Å": 0.1, "bonded_to": "4 O", "its_shortest_bond_Å": 1.62, "Bader_charge_e": 3.21}, {"atom": "O", "depth_Å": 0.55, "off_the_line_by_Å": 1.53, "bonded_to": "2 Si", "its_shortest_bond_Å": 1.66, "Bader_charge_e": -1.6}], "outcome_in_r²SCAN": "The Xe is reflected, and keeps 0.97 eV (3.9% of its energy). Nothing else leaves within 650 fs. Once relaxed, atoms of the slab that have moved by over 1 Å: 2 O and 1 H (the deepest began 2.4 Å beneath the host's top), of which 2 took a like atom's place. The furthest move is 2.56 Å. Bonds between its remaining atoms that are broken: 2 Si–O. New ones: 2 Si–O (1.64 to 1.67 Å). That is only a rearrangement, within 0.2 eV of the untouched slab's energy.", "the_trajectory_in_r²SCAN": {"fs": 650, "steps": 434, "the_projectile's_greatest_depth_Å": 0.27, "its_closest_approaches_Å": {"H": 2.23, "O": 2.19, "Si": 1.98}, "what_came_clear": [{"what": "Xe", "through": "the top", "clear_after_fs": 650, "kinetic_energy_far_away_eV": 0.97, "degrees_from_the_normal": 32, "turned_by_degrees": 148, "cost_of_the_rest_of_its_way_when_taken_out_eV": 0.02}], "greatest_kinetic_energy_of_one_of_the_slab's_atoms_eV": {"O": {"in_the_trajectory": 3.35, "from_a_head-on_collision_of_two_free_atoms": 9.68}, "Si": {"in_the_trajectory": 3.97, "from_a_head-on_collision_of_two_free_atoms": 14.52}, "H": {"in_the_trajectory": 0.38, "from_a_head-on_collision_of_two_free_atoms": 0.76}}, "where_the_energy_is_at_the_end_eV": {"the_motion_of_all_that_left": 0.97, "the_motion_of_all_that_stayed": 3.9, "potential_energy": 6.64, "taken_up_by_friction": 14.69, "lost_by_the_total's_error": -1.2}, "some_steps": {"columns": ["fs", "the projectile's depth, Å", "its kinetic energy, eV", "its nearest atom, Å", "the slab's kinetic energy, eV", "the potential energy, eV"], "rows": [[1.3, -3.48, 25.02, "O 3.70", 0.0, -0.02], [11.8, -2.84, 24.9, "O 3.12", 0.01, 0.08], [22.3, -2.21, 24.04, "O 2.59", 0.06, 0.88], [32.8, -1.6, 20.78, "O 2.28", 0.97, 3.22], [44.8, -0.99, 13.83, "Si 2.09", 4.23, 6.91], [52.3, -0.7, 7.95, "Si 1.98", 6.95, 10.08], [65.8, -0.36, 2.18, "O 2.21", 11.44, 11.35], [106.3, 0.03, 0.28, "H 2.34", 10.21, 14.53], [227.8, 0.26, 0.09, "H 2.56", 6.3, 15.58], [349.3, -0.39, 0.62, "H 3.59", 6.15, 11.56], [512.0, -1.64, 0.57, "H 3.35", 5.44, 8.36], [633.5, -2.77, 0.99, "H 3.30", 3.89, 6.91]]}}, "the_hardest_collision": {"about": "The step with the greatest force on the projectile, before anything had left. Its potential energy counts from the slab at rest and the projectile far away, and is a single point in each method on r²SCAN's structures.", "fs": 52.3, "depth_Å": -0.7, "nearest_atom": "Si", "distance_Å": 1.98, "r²SCAN_force_eV_per_Å": 21.5, "the_projectile's_kinetic_energy_eV": 7.95, "potential_energy_eV": {"r²SCAN": 10.09, "r²SCAN+rVV10": 9.89, "PBEsol": 9.44, "RPBE": 10.61}, "the_methods'_spread": "1.17 eV, which is 5% of the impact's energy"}, "afterwards": {"about": "The slab was relaxed in r²SCAN to forces of 0.06 eV/Å, which can leave a few tenths of an eV of strain. The lasting energy is that of this slab, and of each atom or group that was taken out, relaxed and at rest, over the untouched slab's and the free projectile's. The other methods' are single points on r²SCAN's structures.", "lasting_energy_eV (negative is downhill)": {"r²SCAN": -0.04, "r²SCAN+rVV10": -0.06, "PBEsol": 0.01, "RPBE": 0.09}, "methods_on_its_sign": "too near zero to tell", "starting_places_with_no_like_atom_within_1_Å": "1 H", "the_furthest_moves_of_over_1_Å": ["O from 0.68 1.37 -0.55 to 2.42 1.11 -2.41", "O from 2.42 1.05 -2.39 to 0.69 1.38 -0.56", "H from -4.22 1.28 -0.50 to -5.07 0.42 -0.34"]}, "starting_structure": {"about": "36 atoms at and beneath the first contact, relaxed in r²SCAN. All places are in Cartesian Å, with x and y from the aim, and z from the host's top. The line of flight crosses x = y = 0 at z = -0.97.", "cell": [[11.864, 12.041, 0.0], [-12.232, 12.041, 0.0], [0.0, 0.0, 24.0]], "r²SCAN_gap_on_these_k-points_eV": 5.86, "atoms": ["H 0.15 -1.95 0.15", "O 0.62 -1.12 0.00", "O -4.28 0.32 -0.36", "H -4.22 1.28 -0.50", "O 0.68 1.37 -0.55", "O -3.68 -2.16 -0.64", "O -2.69 -4.56 -0.69", "O -1.71 -0.21 -0.81", "Si -0.09 -0.03 -0.97", "O 3.04 3.17 -1.00", "Si -3.26 -0.65 -1.16", "Si -3.99 -3.67 -1.21", "Si 1.74 2.24 -1.49", "O -1.26 5.05 -1.60", "Si 4.15 4.06 -1.87", "O 0.74 3.30 -2.20", "O 2.42 1.05 -2.39", "O 0.22 -0.27 -2.58", "O -1.36 -4.80 -2.70", "Si -0.22 4.47 -2.77", "O -3.43 -0.49 -2.79", "O -4.22 -3.36 -2.79", "Si 1.68 -0.12 -3.28", "O 2.29 -1.66 -3.39", "O 2.58 -4.38 -3.60", "Si -3.84 0.62 -3.90", "O -1.13 3.86 -3.97", "O -2.63 1.71 -3.98", "Si -1.08 -4.12 -4.14", "O 0.27 -3.23 -4.16", "Si 1.88 -3.02 -4.22", "O 4.42 0.78 -4.38", "Si -2.53 3.24 -4.48", "O -2.35 -3.16 -4.55", "O 1.80 0.52 -4.79", "Si 3.24 0.75 -5.52"]}, "notes_on_the_results": {"doubts": ["The total energy rose by up to 1.21 eV (5% of the impact's energy).", "The run reached its limit of steps at 599 fs, and was stopped at 650, so more might yet have happened."]}, "run_times": ["r²SCAN relaxation in VASP, 2 runs (190 atoms): 3,736 to 6,048 s each on 32 vCPUs (Intel Xeon).", "single points of a free atom or molecule in VASP, in several spin states (r²SCAN) (1 atoms): 139 s on 16 vCPUs (AMD EPYC).", "a leg of a r²SCAN trajectory in VASP, 11 runs (191 atoms): 1,236 to 7,906 s each on 32 vCPUs (AMD EPYC, Intel Xeon).", "single points in VASP (r²SCAN, r²SCAN+rVV10, PBEsol, RPBE), 3 runs (190 to 191 atoms): 658 to 821 s each on 32 vCPUs (AMD EPYC).", "single points of a free atom or molecule in VASP, in several spin states (r²SCAN, r²SCAN+rVV10, PBEsol, RPBE) (1 atoms): 111 s on 16 vCPUs (AMD EPYC).", "r²SCAN relaxation in VASP, after an impact, 2 runs (190 atoms): 1,182 to 9,057 s each on 32 vCPUs (AMD EPYC).", "r²SCAN single point in VASP, with Bader's charges by critic2 (190 atoms): 335 s on 32 vCPUs (AMD EPYC)."]}